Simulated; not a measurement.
{"material": "amorphous SiO₂/largely crystalline HfO₂ with an oxide layer of 75% Y and 25% Sc", "family": "dipole layers between amorphous silica and largely crystalline hafnia", "design": {"dopant": "Y", "codopant": "Sc", "share": 25}, "added_cations_1e14_per_cm2": {"Sc": 1.81, "Y": 5.44}, "method": "Learned potentials made this structure. NEP89 quenched the two films, and PET-MAD relaxed them, and then, with every mass set to 25 u, melted the middle of the stack at 5000 K, held it at 3200 K for 4.5 ps, cooled it to 1400 K in 9 ps and then to 100 K, and relaxed it. r²SCAN at 500 eV (PAW, Γ point, dipole correction) then relaxed it for up to 12 steps, towards 0.12 eV/Å. Atoms tagged 0 stayed where the potentials put them, and those tagged 2 moved as one body. The undoped stacks' and crystalline oxides' values were calculated beforehand in the DFT code, with the same PAW files. A threshold shift is the vacuum step of a blank, which is the same stack with a layer of HfO₂, less this stack's.", "check_against_measurements": "This method missed its check: for six elements, differences between mean shifts were 0.32 V off, where 0.25 was allowed and predicting no change gives 0.44. That supports a large change's direction, and not its size. The other quantities are unchecked. Measured with Sc alone, in other stacks: −0.05 V for a whole film of its oxide, with fixed charge taken out (Adachi et al., ECS Transactions 11(4), 157, 2007). Measured with Y alone, in other stacks: −0.14 V for 0.1 nm of its oxide, and −0.22 V for 0.7 nm (Zheng et al., IEEE Transactions on Electron Devices, 2022).", "limits": "There is no silicon channel, gate metal or fixed charge, and the layer was put at the interface by hand. The potentials have no explicit long-range electrostatics. PET-MAD's energies favour large dipoles more than r²SCAN's do, so it probably exaggerates differences between layers. The slab's free faces can set its gap. The melt's height is fixed by an assumed volume for each oxide, which the added thickness mostly repeats.", "note": "This is one small glass. Its step scatters from glass to glass by 0.6 to 1.2 V, depending on the layer, so only the mean of many is a prediction. A state's shares are as the DFT code divides it among the atoms, and another division would give other shares.", "zero_of_the_shifts": "The blank only adds HfO₂ to HfO₂, which should shift nothing, yet its vacuum step lies 0.26 ± 0.05 V from that of the stack with no layer, for an unknown cause. So the zero of these shifts is unsure by about that much, and those from the blank were mostly more negative than the measured ones.", "threshold_shift_of_all_cells_V": {"mean": -0.371, "standard_error": 0.071, "cells": 128, "mean_from_the_stack_with_no_layer": -0.106}, "r2SCAN": {"vacuum_step_hafnia_less_silica_eV": -0.783, "slab_gap_eV": 4.105, "highest_filled_state_shares": {"O": 0.95, "Si": 0.0, "Hf": 0.04, "Y": 0.0, "Sc": 0.0}, "lowest_empty_state_shares": {"O": 0.37, "Si": 0.04, "Hf": 0.01, "Y": 0.06, "Sc": 0.52}, "threshold_shift_V": -1.161, "largest_force_left_eV_per_angstrom": 0.505, "dopants": {"Sc": {"effective_coordination_number": 4.27, "oxygen_bond_angstrom": 2.05, "share_of_its_oxygens_on_Si": 0.5, "share_of_its_oxygens_on_Hf": 0.4}, "Y": {"effective_coordination_number": 4.65, "oxygen_bond_angstrom": 2.22, "share_of_its_oxygens_on_Si": 0.38, "share_of_its_oxygens_on_Hf": 0.52}}, "Si_O_Si_bridges": 43, "oxygens_on_one_Si": 10, "O_O_bonds": 0}, "structure_from_the_learned_potentials": {"cell_angstrom": [10.5, 10.5, 29.0], "elements": "O O O O O Si Si O Si Si Si Si O O O O O O Si O O O Si O Si Si O Si Si O O O O O O Si O O O O Si O O O O Si Si Si O O O Si Si Si O O O O O O O Si O O O Si O O Si Si O O Hf Hf O Hf Hf O Hf O O O O O Hf O O O O Hf O O Hf Hf Hf Hf Hf O Hf O O Hf Hf O O O O O O O O Hf O O Hf O Hf O O O O O Hf O O Hf O O O O O Hf O O O O Hf O Hf O O O Hf O O Y O O Sc O O Y O O O Y Y O Y O Sc O Y O", "tags": "11100010101011010011110001001100010111001110101101010011110111000111000021212112221112111112212111112221211122222222222121111112212221112112122211111111111111111111", "positions_angstrom": [[7.702, 0.326, 10.208], [1.248, 7.885, 9.686], [0.646, 9.992, 13.725], [3.056, 2.138, 5.267], [9.836, 2.84, 7.56], [6.588, 8.017, 8.517], [8.29, 6.762, 13.476], [6.633, 6.939, 7.313], [2.786, 8.26, 9.253], [5.746, 5.693, 6.825], [6.219, 3.328, 11.195], [9.728, 3.36, 6.006], [9.71, 9.279, 10.373], [6.156, 1.837, 14.819], [7.892, 8.933, 8.362], [3.955, 1.052, 13.454], [4.562, 0.267, 6.435], [6.863, 2.815, 7.5], [6.228, 6.389, 11.263], [2.587, 2.687, 11.669], [7.506, 2.457, 11.633], [6.311, 7.271, 9.919], [1.737, 2.535, 6.101], [1.404, 1.349, 7.177], [3.181, 6.99, 6.68], [1.023, 6.267, 9.918], [0.522, 5.616, 8.509], [4.098, 9.515, 7.301], [10.339, 0.812, 13.146], [5.286, 9.812, 14.838], [2.936, 9.624, 8.453], [5.341, 8.984, 8.19], [10.031, 4.957, 6.131], [0.638, 1.066, 11.782], [1.696, 6.51, 6.279], [1.078, 2.437, 11.076], [3.599, 8.288, 10.642], [8.892, 6.725, 19.59], [3.284, 7.019, 8.315], [5.412, 4.876, 8.186], [5.549, 0.657, 13.963], [0.776, 2.044, 9.536], [6.663, 4.862, 10.992], [1.871, 3.975, 6.869], [5.069, 3.18, 12.297], [6.883, 3.196, 5.905], [10.407, 5.05, 12.422], [3.684, 2.61, 12.895], [3.531, 8.483, 6.178], [0.981, 5.102, 13.627], [0.426, 2.668, 5.145], [3.288, 6.984, 11.563], [5.512, 3.273, 8.3], [0.095, 1.511, 8.133], [10.497, 6.249, 11.207], [9.51, 7.796, 13.255], [2.444, 5.856, 10.668], [8.941, 5.26, 13.104], [6.562, 4.777, 5.776], [6.293, 0.301, 12.545], [0.147, 3.708, 11.512], [8.752, 9.966, 9.277], [9.449, 0.382, 8.035], [4.343, 6.039, 6.1], [8.344, 2.953, 5.298], [7.599, 0.833, 11.748], [5.572, 2.782, 9.815], [4.711, 6.322, 11.952], [0.892, 5.282, 6.971], [4.426, 1.811, 6.058], [4.299, 2.592, 7.481], [5.72, 2.302, 5.21], [7.307, 1.664, 23.425], [0.376, 2.538, 19.731], [2.054, 0.521, 23.844], [0.163, 7.896, 19.549], [3.806, 1.671, 23.424], [4.121, 7.422, 15.234], [8.966, 0.069, 18.361], [2.051, 5.775, 23.852], [0.303, 2.924, 21.846], [9.054, 8.214, 23.794], [3.804, 6.41, 18.165], [2.277, 4.92, 16.279], [3.803, 2.62, 19.809], [5.558, 0.521, 23.848], [5.548, 6.739, 20.006], [6.763, 6.698, 17.785], [9.016, 1.525, 19.806], [7.287, 2.691, 19.798], [7.353, 4.086, 18.345], [0.301, 5.45, 22.037], [3.801, 6.925, 23.422], [2.261, 10.481, 18.396], [9.054, 9.582, 22.315], [5.479, 5.191, 18.343], [7.205, 7.864, 19.621], [5.515, 4.036, 20.129], [9.228, 5.07, 18.311], [7.199, 7.082, 12.306], [9.051, 5.773, 23.855], [0.303, 1.667, 23.425], [5.555, 9.586, 22.319], [5.523, 1.492, 20.158], [5.553, 5.777, 23.851], [8.872, 0.841, 16.505], [5.626, 9.303, 20.235], [2.029, 4.054, 20.203], [7.306, 0.199, 22.027], [5.553, 2.963, 23.799], [9.054, 2.959, 23.807], [2.053, 9.588, 22.316], [2.05, 8.216, 23.788], [0.303, 8.176, 21.835], [7.304, 6.922, 23.424], [0.303, 0.203, 22.029], [9.053, 4.332, 22.332], [7.313, 2.922, 21.846], [5.55, 8.217, 23.794], [7.129, 9.317, 18.045], [3.804, 8.177, 21.836], [10.462, 9.15, 18.008], [2.049, 5.315, 18.474], [8.959, 9.25, 20.135], [1.819, 2.188, 16.125], [5.545, 0.1, 18.685], [0.445, 1.039, 18.221], [7.308, 8.171, 21.838], [3.803, 5.449, 22.039], [2.158, 1.472, 19.949], [3.807, 0.203, 22.032], [5.554, 4.337, 22.329], [2.055, 2.962, 23.799], [9.038, 4.29, 16.38], [9.161, 4.023, 20.139], [3.933, 1.293, 18.036], [0.302, 6.924, 23.421], [4.038, 9.211, 18.258], [3.808, 7.801, 19.723], [9.052, 0.516, 23.845], [2.022, 9.291, 20.022], [7.306, 5.449, 22.038], [2.051, 4.335, 22.328], [3.805, 2.924, 21.842], [1.986, 6.806, 19.889], [7.347, 2.822, 16.345], [7.551, 6.945, 14.867], [7.003, 1.46, 18.133], [3.595, 3.084, 16.378], [3.626, 3.877, 18.266], [2.216, 9.869, 16.385], [3.051, 5.725, 14.454], [0.325, 6.378, 18.035], [0.42, 3.84, 18.174], [2.461, 7.511, 12.858], [3.146, 9.244, 14.59], [0.475, 3.802, 15.543], [5.438, 4.126, 16.527], [0.418, 0.513, 15.927], [10.34, 1.992, 14.223], [0.11, 8.573, 11.965], [8.851, 0.37, 12.672], [6.134, 7.93, 16.068], [3.396, 3.542, 14.18]]}, "structure_after_r2SCAN": {"cell_angstrom": [10.5, 10.5, 29.0], "elements": "O O O O O Si Si O Si Si Si Si O O O O O O Si O O O Si O Si Si O Si Si O O O O O O Si O O O O Si O O O O Si Si Si O O O Si Si Si O O O O O O O Si O O O Si O O Si Si O O Hf Hf O Hf Hf O Hf O O O O O Hf O O O O Hf O O Hf Hf Hf Hf Hf O Hf O O Hf Hf O O O O O O O O Hf O O Hf O Hf O O O O O Hf O O Hf O O O O O Hf O O O O Hf O Hf O O O Hf O O Y O O Sc O O Y O O O Y Y O Y O Sc O Y O", "tags": "11100010101011010011110001001100010111001110101101010011110111000111000021212112221112111112212111112221211122222222222121111112212221112112122211111111111111111111", "positions_angstrom": [[7.52, 0.332, 10.068], [1.184, 7.908, 9.578], [0.261, 10.115, 13.306], [3.056, 2.138, 5.267], [9.836, 2.84, 7.56], [6.588, 8.017, 8.517], [8.192, 6.623, 13.436], [6.633, 6.939, 7.313], [2.742, 8.262, 9.242], [5.746, 5.693, 6.825], [5.902, 3.24, 11.255], [9.728, 3.36, 6.006], [9.634, 9.36, 10.377], [5.953, 1.47, 14.43], [7.892, 8.933, 8.362], [3.629, 0.747, 13.391], [4.562, 0.267, 6.435], [6.863, 2.815, 7.5], [6.117, 6.358, 11.264], [2.115, 2.291, 11.819], [7.103, 2.28, 11.736], [6.277, 7.206, 9.893], [1.737, 2.535, 6.101], [1.404, 1.349, 7.177], [3.181, 6.99, 6.68], [0.957, 6.314, 9.901], [0.522, 5.616, 8.509], [4.098, 9.515, 7.301], [9.666, 0.806, 12.97], [5.05, 9.447, 14.608], [2.936, 9.624, 8.453], [5.341, 8.984, 8.19], [10.031, 4.957, 6.131], [-0.44, 1.52, 11.593], [1.696, 6.51, 6.279], [0.718, 2.462, 11.019], [3.476, 8.301, 10.671], [8.294, 6.147, 19.488], [3.284, 7.019, 8.315], [5.412, 4.876, 8.186], [5.232, 0.282, 13.698], [0.812, 1.95, 9.511], [6.406, 4.77, 11.13], [1.871, 3.975, 6.869], [4.607, 3.034, 12.184], [6.883, 3.196, 5.905], [10.304, 5.107, 12.274], [3.339, 2.311, 12.892], [3.531, 8.483, 6.178], [0.814, 4.967, 13.516], [0.426, 2.668, 5.145], [3.175, 6.999, 11.599], [5.512, 3.273, 8.3], [0.095, 1.511, 8.133], [10.4, 6.406, 11.177], [9.432, 7.653, 13.37], [2.348, 5.888, 10.679], [8.824, 5.152, 12.941], [6.562, 4.777, 5.776], [5.79, 0.007, 12.173], [0.129, 3.971, 11.148], [8.693, 10.014, 9.256], [9.449, 0.382, 8.035], [4.343, 6.039, 6.1], [8.344, 2.953, 5.298], [7.168, 0.655, 11.611], [5.454, 2.745, 9.789], [4.619, 6.388, 11.964], [0.892, 5.282, 6.971], [4.426, 1.811, 6.058], [4.299, 2.592, 7.481], [5.72, 2.302, 5.21], [6.684, 1.013, 23.231], [-0.24, 1.999, 19.513], [1.431, -0.131, 23.651], [-0.401, 7.29, 19.456], [3.183, 1.019, 23.231], [3.871, 7.087, 15.255], [8.45, -0.509, 18.162], [1.428, 5.123, 23.659], [-0.32, 2.272, 21.652], [8.431, 7.562, 23.6], [3.207, 5.896, 18.01], [1.726, 4.554, 16.192], [3.178, 2.027, 19.598], [4.936, -0.131, 23.654], [4.965, 6.146, 19.816], [6.252, 6.157, 17.622], [8.406, 0.943, 19.571], [6.668, 2.106, 19.587], [6.748, 3.56, 18.19], [-0.322, 4.798, 21.844], [3.179, 6.273, 23.228], [1.513, 9.839, 18.239], [8.432, 8.93, 22.122], [4.886, 4.671, 18.197], [6.61, 7.302, 19.449], [4.901, 3.424, 19.934], [8.602, 4.561, 18.177], [7.149, 7.053, 12.259], [8.429, 5.121, 23.661], [-0.32, 1.016, 23.232], [4.932, 8.934, 22.126], [4.903, 0.881, 19.95], [4.931, 5.125, 23.658], [8.306, 0.028, 16.272], [4.999, 8.702, 20.003], [1.409, 3.42, 20.014], [6.683, -0.452, 21.833], [4.93, 2.311, 23.606], [8.432, 2.307, 23.614], [1.43, 8.936, 22.122], [1.428, 7.564, 23.594], [-0.32, 7.524, 21.642], [6.682, 6.27, 23.231], [-0.32, -0.449, 21.836], [8.43, 3.68, 22.139], [6.69, 2.27, 21.652], [4.927, 7.565, 23.6], [6.548, 8.784, 17.865], [3.182, 7.525, 21.642], [10.114, 8.674, 17.993], [1.444, 4.78, 18.33], [8.352, 8.65, 19.918], [1.191, 1.923, 15.839], [4.915, -0.428, 18.462], [-0.179, 0.606, 17.928], [6.686, 7.52, 21.644], [3.18, 4.797, 21.845], [1.534, 0.852, 19.695], [3.184, -0.449, 21.838], [4.931, 3.685, 22.136], [1.433, 2.31, 23.606], [8.435, 3.875, 16.224], [8.549, 3.416, 19.954], [3.359, 0.822, 17.752], [-0.321, 6.272, 23.228], [3.339, 8.73, 18.1], [3.218, 7.259, 19.54], [8.43, -0.136, 23.652], [1.424, 8.67, 19.914], [6.683, 4.797, 21.845], [1.428, 3.683, 22.135], [3.183, 2.273, 21.649], [1.404, 6.203, 19.773], [6.78, 2.402, 16.153], [7.429, 6.593, 14.819], [6.383, 0.942, 17.878], [3.004, 2.556, 16.283], [3.037, 3.381, 18.126], [1.602, 9.49, 16.145], [2.788, 5.358, 14.561], [-0.285, 5.879, 17.9], [-0.192, 3.357, 17.997], [2.291, 7.458, 12.874], [2.908, 8.892, 14.599], [-0.103, 3.601, 15.348], [4.851, 3.651, 16.346], [-0.132, 0.221, 15.668], [9.55, 1.827, 14.194], [-0.107, 8.537, 11.982], [8.275, 0.05, 12.63], [5.926, 7.539, 15.932], [3.05, 3.193, 14.193]]}, "run_times": ["melt and quench of 2 cells with the learned potential PET-MAD, 64 runs (164 atoms): 2,374 to 6,176 s each on 4 vCPUs (AMD EPYC, Intel Xeon).", "r²SCAN relaxation, 128 runs (164 atoms): 116 to 1,543 s each on 16 vCPUs (AMD EPYC, Intel Xeon).", "HSE06 single point, 4 runs (164 atoms): 417 to 856 s each on 16 vCPUs (AMD EPYC, Intel Xeon)."]}